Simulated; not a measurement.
{"property": "how strain changes a hop's barrier", "host": "monoclinic HfO2", "formula": "HfO2", "defect": "an interstitial K", "symbol": "K_i", "method": "Plane-wave PAW DFT, in a supercell of 144 sites with one k-point away from Γ, Gaussian smearing of 0.01 eV and no symmetry, at 0 K and without vibrations, dispersion or spin–orbit coupling. The starts are the lowest form and the highest saddle of the lowest path for long-range travel that a search with elastic bands had found in r²SCAN, without strain and with an older build. r²SCAN relaxed the atoms to 0.005 eV/Å without strain, and to 0.01 at each strain of the series. The saddle, to twice those forces, came from a minimum-mode search that tested its curvature and order once but not its ends, and was mostly followed by relaxations across that mode and our own Newton steps along it. HSE06 and PBEsol each moved the atoms again, without strain. Each method has its own lattice and elastic constants, and its cutoff's middle is 570 eV in r²SCAN, 510 eV in HSE06 and 510 eV in PBEsol. Each relaxed cell was searched for lower electronic states. A strained one starts from the unstrained structure and magnetic order, so another form may come lower under strain. Dipoles come from the stress less the perfect supercell's, averaged over the defect's own symmetry. Charged formation energies have Kumagai and Oba's correction, with r²SCAN's static permittivity and its slope in the strain. Their dipoles take the band edge's own slope, in place of the program's estimated offset. A barrier is a plain difference of energies.", "known_error": "This kind missed its check against measurements. The main methods missed five measured migration volumes, all small, by 93% of their mean size on average. Only one was in a host with a gap, germanium, where r²SCAN has the right sign but over twice the size. No saddle's anisotropy was checked. A migration volume can depend on the supercell's size, mostly in oxides and Ge. In r²SCAN a larger supercell changed 13 of 77 migration volumes by over 10% and 0.5 Å³, with a median of 19% among those. Ten of them were among the 32 in oxides, and two among the five in Ge.", "definitions": "Strain and stress are positive in tension. The conventional cell's a lies along x and its b in the plane of x and y, and tensors are listed as xx, yy, zz, yz, xz and xy. The elastic dipole is minus the formation energy's slope in the strain, with the atoms' chemical potentials fixed. The relaxation volume is that energy's slope in the pressure, where 1 Å³ is 6.24 meV/GPa. It's the crystal's change of volume at a fixed number of sites. An atom's listed neighbours are only its nearest, and may leave out bonds that are over about a tenth longer. A charged defect's values depend on where its electrons go, and have the Fermi level tied to the valence band's top unless they name the conduction band. Where a strain splits either edge, dipoles and slopes take its mean. The barrier is the saddle's energy over the lowest form's, which needn't lie beside it, and leaves out the defect's formation. The migration dipole is the saddle's less the mean over the lowest form's orientations, and a positive migration volume means that pressure raises the barrier. Under biaxial strain the crystal is a film on the named plane with a free face, and under uniaxial stress a bar along the named direction with free sides, both by linear elasticity.", "notes": ["Another saddle on the path lay within 0.15 eV of this one, and could become the highest under strain.", "This charge needn't be the stable one at a given Fermi level.", "The series changes the barrier by more than the margin at which the search met another path's top. No such rival was strained, so at the larger strains this needn't be the barrier to travel.", "Without strain, one such path runs only along one line, or any equivalent one, and the search found none as low that spreads further."], "host_crystal": {"space_group": "P2_1/c", "a_b_c_Å": {"r²SCAN": [5.113, 5.182, 5.295], "HSE06": [5.127, 5.174, 5.302], "PBEsol": [5.096, 5.177, 5.271]}, "β_in_r²SCAN_degrees": 99.5, "volume_per_atom_Å3": {"r²SCAN": 11.53, "HSE06": 11.56, "PBEsol": 11.43}, "bulk_modulus_GPa": {"r²SCAN": 195, "HSE06": 209, "PBEsol": 185}, "elastic_constants_in_r²SCAN_GPa": {"C11": 346, "C12": 180, "C13": 97, "C15": 48, "C22": 431, "C23": 173, "C25": -9, "C33": 280, "C35": 8, "C44": 96, "C46": -11, "C55": 100, "C66": 142}, "band_gap_eV": {"r²SCAN": 4.59, "HSE06": 5.72, "PBEsol": 3.97}, "gap_under_pressure_meV_per_GPa": {"r²SCAN": 5.4, "HSE06": 0.4, "PBEsol": 9.3}}, "lowest_form": {"charge": 1, "net_spin_μB": 0, "structure_in_r²SCAN": {"point_group_within_0.1_Å": "1", "in_words": "One K lies between the sites, with 5 O at 2.22 to 2.38 Å, 1 Hf at 2.51 Å, 2 O at 2.68 Å, 3 Hf at 2.71 to 2.96 Å and 1 Hf at 3.19 Å. The host's other largest moves are O by 0.43 Å and O by 0.32 Å.", "nearest_atoms_Å": ["K 0.00 0.00 0.00", "O -0.66 1.30 1.67", "O -1.20 -1.79 0.60", "O 1.91 -1.14 -0.57", "O 0.06 1.99 -1.29", "O -0.54 -0.75 -2.20", "Hf 1.30 0.40 -2.11", "O 1.30 -1.15 2.04", "O 2.27 1.40 -0.28", "Hf -2.38 -0.07 1.31", "Hf 0.73 2.65 0.75", "Hf 0.69 -2.78 0.77", "Hf 2.98 -0.08 1.13"]}, "Bader_charges_and_volumes_in_r²SCAN": "K +0.69 e and 11.7 Å³; the perfect host's Hf +2.73 e and 9.8 Å³; the perfect host's O -1.36 e and 12.4 Å³", "elastic_dipole_eV": {"r²SCAN": [13.5, 21.8, 18.8, 0.8, -4.6, 1.5], "HSE06": [14.1, 22.0, 19.0, 0.4, -4.8, 1.4], "PBEsol": [12.4, 20.6, 17.5, 0.9, -4.3, 1.4]}, "relaxation_volume_Å3": {"r²SCAN": 14.7, "HSE06": 14.0, "PBEsol": 14.5}, "relaxation_volume_with_the_Fermi_level_at_the_conduction_band_Å3": {"r²SCAN": 15.5, "HSE06": 14.1, "PBEsol": 16.0}}, "saddle": {"charge": 1, "net_spin_μB": 0, "structure_in_r²SCAN": {"point_group_within_0.1_Å": "1", "in_words": "One K lies between the sites, with 6 O at 2.19 to 2.60 Å, 2 Hf at 2.68 to 2.69 Å, 1 Hf at 2.93 Å and 1 Hf at 3.10 Å. One Hf lies between the sites, with 6 O at 1.96 to 2.25 Å and 1 K at 2.68 Å. One O has 3 Hf at 2.00 to 2.11 Å, 1 K at 2.19 Å and 2 O at 2.34 to 2.37 Å, and lies 0.82 Å from a site of O, which in the perfect crystal has 4 neighbours at a mean 2.20 Å. A site of Hf, which in the perfect crystal has 7 neighbours at a mean 2.15 Å, is empty, with 6 O at 2.17 to 2.37 Å and 1 O at 3.01 Å from its middle. The host's other largest moves are O by 0.68 Å.", "nearest_atoms_Å": ["Hf 1.03 -0.78 -1.61", "O -1.60 1.03 1.27", "K 0.44 0.67 0.57", "O 1.32 -2.61 -0.95", "Hf -2.63 -0.55 1.95", "O 2.38 -0.17 -0.23", "O 1.69 -1.53 -3.38", "O -0.53 0.58 -1.66", "Hf -2.23 1.70 -0.62", "Hf -0.45 2.23 2.57", "O 2.17 0.84 -2.51", "O 0.94 -1.49 1.79", "O -0.85 -1.94 -2.00", "O -1.58 -2.04 0.84", "O -1.46 3.29 0.69", "O 1.43 1.06 2.66", "O -3.35 0.10 -0.04", "O 1.32 2.64 -0.89", "Hf 2.67 -0.58 1.98"]}, "Bader_charges_and_volumes_in_r²SCAN": "K +0.73 e and 12.9 Å³; Hf +2.58 e and 10.0 Å³; O -1.33 e and 10.8 Å³", "elastic_dipole_eV": {"r²SCAN": [28.3, 29.4, 28.0, 6.8, 0.2, -4.8], "HSE06": [28.8, 29.9, 29.1, 6.9, -0.3, -5.1], "PBEsol": [26.5, 28.0, 26.5, 6.6, 0.5, -4.5]}, "relaxation_volume_Å3": {"r²SCAN": 23.2, "HSE06": 22.4, "PBEsol": 22.9}, "relaxation_volume_with_the_Fermi_level_at_the_conduction_band_Å3": {"r²SCAN": 24.0, "HSE06": 22.4, "PBEsol": 24.4}}, "hop": {"largest_moves_between_its_ends": "K by (-1.0, -2.3, -0.2) Å", "barrier_eV": {"r²SCAN": 2.25, "HSE06": 2.24, "PBEsol": 2.13}, "migration_dipole_eV": {"r²SCAN": [14.8, 7.6, 9.2, 6.8, 4.8, -4.8], "HSE06": [14.7, 7.9, 10.1, 6.9, 4.4, -5.1], "PBEsol": [14.1, 7.4, 9.0, 6.6, 4.7, -4.5]}, "migration_volume_Å3": {"r²SCAN": 8.5, "HSE06": 8.4, "PBEsol": 8.5}, "slopes_of_the_barrier": {"meV_per_%_of_biaxial_strain": {"(0 0 1)": {"r²SCAN": -121, "HSE06": -118, "PBEsol": -117}}, "meV_per_%_of_strain_under_uniaxial_stress": {"[1 0 0]": {"r²SCAN": -86, "HSE06": -83, "PBEsol": -79}}}, "classical_rates_with_an_assumed_prefactor_of_1e13_per_s": {"at_400_°C": {"log10_of_hops_per_s": {"r²SCAN": -3.9, "HSE06": -3.8, "PBEsol": -3.0}, "factor_at_1_GPa_of_pressure": {"r²SCAN": 0.4, "HSE06": 0.41, "PBEsol": 0.4}, "range_of_the_methods_in_decades": 0.9}, "at_1000_°C": {"log10_of_hops_per_s": {"r²SCAN": 4.1, "HSE06": 4.1, "PBEsol": 4.6}, "factor_at_1_GPa_of_pressure": {"r²SCAN": 0.62, "HSE06": 0.62, "PBEsol": 0.62}, "range_of_the_methods_in_decades": 0.5}}}, "agreement_of_the_methods": "Each of the defect's volumes and slopes has 3 methods. Of the 7 that aren't close to zero, they agree on every sign, and their range is a median 4% of the largest size.", "series_in_r²SCAN": {"hydrostatic_pressure": {"volume_change_%": [-1.5, 0.0, 1.5], "pressure_GPa": [2.81, 0.0, -3.03], "lowest_form": {"mean_distance_from_K_to_its_5_nearest_O_Å": [2.292, 2.301, 2.31]}, "saddle": {"mean_distance_from_K_to_its_4_nearest_O_Å": [2.296, 2.307, 2.318]}, "barrier_eV": [2.404, 2.252, 2.091]}, "biaxial_strain_on_(0 0 1)": {"strain_%": [-2.0, -1.0, 0.0, 1.0, 2.0], "stress_GPa": [-8.93, -4.41, 0.0, 4.25, 8.31], "volume_change_per_unit_strain": 1.05, "lowest_form": {"mean_distance_from_K_to_its_5_nearest_O_Å": [2.298, 2.298, 2.301, 2.306, 2.313]}, "saddle": {"mean_distance_from_K_to_its_4_nearest_O_Å": [2.319, 2.312, 2.307, 2.304, 2.301]}, "barrier_eV": [2.468, 2.368, 2.252, 2.128, 2.0]}, "uniaxial_stress_along_[1 0 0]": {"strain_%": [-1.0, 0.0, 1.0], "stress_GPa": [-2.36, 0.0, 2.48], "volume_change_per_unit_strain": 0.52, "lowest_form": {"mean_distance_from_K_to_its_5_nearest_O_Å": [2.3, 2.301, 2.303]}, "saddle": {"mean_distance_from_K_to_its_4_nearest_O_Å": [2.305, 2.307, 2.309]}, "barrier_eV": [2.336, 2.252, 2.164]}}, "run_times": ["r²SCAN relaxation and search for lower states of the perfect supercell, in the DFT code (144 atoms): 178 s on 16 vCPUs (AMD EPYC).", "r²SCAN relaxation and search for lower states, in the DFT code (145 atoms): 234 s on 16 vCPUs (AMD EPYC).", "r²SCAN relaxations and searches for lower states under strain of the perfect supercell, in the DFT code, 3 runs (144 atoms): 237 to 475 s each on 16 vCPUs (AMD EPYC).", "r²SCAN relaxations and searches for lower states under strain, in the DFT code (145 atoms): 1,673 s on 16 vCPUs (AMD EPYC).", "r²SCAN saddle search and search for lower states, in the DFT code (145 atoms): 755 s on 16 vCPUs (AMD EPYC).", "r²SCAN saddle searches and searches for lower states under strain, in the DFT code (145 atoms): 2,298 s on 16 vCPUs (Intel Xeon).", "HSE06 relaxation and search for lower states of the perfect supercell, in the DFT code (144 atoms): 42 s on one H200.", "HSE06 relaxation and search for lower states, in the DFT code (145 atoms): 46 s on one H200.", "HSE06 saddle search and search for lower states, in the DFT code (145 atoms): 39 s on one H200.", "PBEsol relaxation and search for lower states of the perfect supercell, in the DFT code (144 atoms): 105 s on 8 vCPUs (AMD EPYC).", "PBEsol relaxation and search for lower states, in the DFT code (145 atoms): 302 s on 8 vCPUs (Intel Xeon).", "PBEsol saddle search and search for lower states, in the DFT code (145 atoms): 439 s on 8 vCPUs (Intel Xeon)."]}